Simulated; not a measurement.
{"fragment": "SiH3", "formula": "SiH3", "covered_by": "iPr-amd*, 2 in the cell, or 1.3 a nm²", "abbreviations": {"iPr-amd": "N,N'-diisopropylacetamidinate, C8H17N2"}, "face": "CoSi(100)", "about": "Part of a network of reactions for the thermal atomic layer deposition of CoSi on itself. The slab was cut from the crystal at rev-vdW-DF2's lattice (a = 4.419 Å), and is 7.5 Å thick, with its lowest 50% of atoms held and Co and Si outermost. In rev-vdW-DF2 it had the lowest surface energy, by only 1 to 3%, of 29 endings of 6 low-index faces that aren't polar, each in its smallest cell, at chemical potentials midway between those of the film's equilibria with its two neighbouring solids. In rev-vdW-DF2's tests of this slab with Cl, CO and an adatom, a finer k-mesh than the energies' moved an energy of adsorption by up to 0.008 eV (0.5%), a wider cell (where the site was the same) by 0.005 eV (0.3%), and more held layers by 0.01 eV (0.7%), where the percentages are of those energies' mean size. The clean slab has no moment in rev-vdW-DF2, but r²SCAN+rVV10 has a magnetic state that is 20 meV an atom lower, which isn't used.", "method": "Plane-wave PAW DFT in our DFT code. rev-vdW-DF2 made the structures and vibrations, from starts that learned potentials proposed, and r²SCAN+rVV10, optB88-vdW and RPBE are single points on those structures. optB88-vdW is close kin to rev-vdW-DF2, so their agreement shows little. RPBE has no dispersion, so it binds large fragments too weakly, to the slab and to each other. A star marks what is adsorbed. Energies are electronic, with no zero-point energy unless they say so. PET-MAD ran with D3 dispersion. The slab is Co64Si64, with its lowest 64 atoms held, in a cell of 1.56 nm² by 25 Å, with a dipole correction. Its k-mesh is 2×2 shifted for structures and 2×2 shifted for energies, which are extrapolated from a Gaussian smearing of 0.2 eV. Each energy had a search for lower electronic states. rev-vdW-DF2's also tested for a magnet, and the other methods have spin only where it found one. In a bond or a structure the slab's atoms are marked (s) and the layer's (l), and z is from the slab's highest atom under the layer alone. Atoms count as bonded within 1.22 times the sum of their covalent radii plus 0.1 Å, and hollows of different stacking aren't told apart. Wavenumbers are with the slab held still, so by the reduced mass the stretch of a bond to one of its atoms is too low, by up to about half where that atom is much the lighter. The layer is held still too, so the stretch of a heavy atom's bond to one of its light atoms can be several times too low. The layer's copies are spectators, and whatever the equation names is added to them. Every structure has that same count, which stay whole on the slab but are arranged anew, and its energy is taken against the layer alone, as its own search arranged it, which needn't be the lowest way. What is added can squeeze the spectators into the rest of a small cell, which can cost more than on a wide face at this coverage. Only a metal atom that is added, bare or in a complex, may bond to spectators, and not if one of its ligands is their like. Any other bond to one counts as another species, and so as another step. Whether such a layer would form, or last at a process's temperature, isn't tested here.", "the_layer_alone_in_rev-vdW-DF2": {"copies_by_their_bonds": {"N to 1 Co; N to 1 Si": 2}}, "known_errors": ["Against 9 binding energies of H, O and small molecules on Ru, Rh and Ir, derived from measurements, the mean absolute error was 0.33 eV (29% of the mean size) in rev-vdW-DF2, 0.49 (43%) in r²SCAN+rVV10, 0.33 (29%) in optB88-vdW and 0.29 (25%) in RPBE. In rev-vdW-DF2, all of them were too strong. RPBE's error is mostly that of NH₃ and two alkanes, which it binds too weakly or not at all. In rev-vdW-DF2, 7 differences between them of over 0.2 eV (0.61 on average) were 25% off, and 100% had the right sign. So rev-vdW-DF2 missed our pass mark (0.2 eV and 25%, with differences under 50% off and 85% right in sign). Trends between faces are barely tested. No measured case had a halogen, a precursor or a large ligand, or was on Mo or a compound.", "That check is of clean faces. Among spectators only two values were checked, water's binding among O on Ru and CO's barrier to burning among O on Rh (with 0.44 of a layer, against the measured 0.5), and the mean absolute error was 0.18 eV (20% of the mean size) in rev-vdW-DF2, 0.33 (37%) in r²SCAN+rVV10, 0.18 (21%) in optB88-vdW and 0.27 (30%) in RPBE. These are too few for a pass.", "A lower arrangement may exist. A fragment that is no step's reactant has seldom had such a start.", "Of 161 random states and tops on covered faces, a search twice as long from another seed found one lower by over 0.1 eV for 29 (18%), by 1.12 eV at most, and only a higher one for 25. It found one for 1 of the 2 that had none.", "In 14 random cases with no spin in the narrower cells, VASP's r²SCAN+rVV10 gave the saddles' heights over their two ends within 0.008 eV of this program's on average (1.0% of their mean size), and 0.04 eV at worst."], "search": "The learned potential PET-MAD relaxed 72 starts, and then 32 changes to the lowest. Some were set aside, as it broke up (1 start). Another learned potential relaxed the lowest again. DFT relaxed 4 of the proposed structures.", "reaction": "SiH4(g) → SiH3* + 0.5 H2(g)", "its_energy_eV": {"covered": {"rev-vdW-DF2": -1.36, "r²SCAN+rVV10": -1.59, "optB88-vdW": -1.21, "RPBE": -0.66, "range": "0.93 eV, 77% of their mean size (0.38 eV without RPBE)", "signs": "agree"}, "clean": {"rev-vdW-DF2": -1.21, "r²SCAN+rVV10": -1.45, "optB88-vdW": -1.03, "RPBE": -0.65}}, "rise_from_the_clean_face_eV": {"rev-vdW-DF2": -0.15, "r²SCAN+rVV10": -0.14, "optB88-vdW": -0.18, "RPBE": -0.01, "range": "0.17 eV, 142% of their mean size (0.04 eV without RPBE)", "signs": "too near zero to tell"}, "in_rev-vdW-DF2": {"bonded": "Si to 2 Co and 2 Si; H to 1 Co", "bonded_on_the_clean_face": "Si to 2 Co and 2 Si; H to 1 Co", "bonds_to_the_slab_Å": {"Si1–Co(s)": [2.28, 2.35], "Si1–Si(s)": [2.76, 2.83], "H2–Co(s)": [1.58]}, "own_bonds_Å": {"Si1–H2": 1.75, "Si1–H3": 1.52, "Si1–H4": 1.51}, "bader_charge_e": -0.02, "bader_charges_e": {"Si1": 1.72, "H2": -0.43, "H3": -0.65, "H4": -0.66}, "work_function_eV": {"the_layer_alone": 3.44, "with_it": 3.48}, "wavenumbers_cm-1": "134 193 309 438 503 605 624 928 943 1653 1989 2044", "to_the_nearest_spectators_Å": ["H2–H(l) 2.37", "H2–H(l) 2.71"], "structure_Å": "Si1 0.00 0.00 1.29; H2 -1.72 0.25 1.45; H3 0.40 1.28 2.00; H4 0.27 -1.06 2.33; Co(s) 0.71 -0.46 -0.90; Si(s) -0.36 1.76 -0.89; Si(s) -0.88 -2.14 -0.22; Co(s) -1.79 0.06 -0.12; H(l) -3.16 -1.06 2.80; H(l) -2.71 1.54 3.63"}, "notes": ["Some of the clean face's values are from a cell of another width."], "run_times": ["a search for a fragment's layers with the learned potential PET-MAD (236 atoms): 4,004 s on 16 vCPUs (AMD EPYC).", "anneals by molecular dynamics, and relaxations with a learned potential, and not DFT (182 atoms): 47 s on one shared H100.", "relaxations with a learned potential, and not DFT, 2 runs (182 to 186 atoms): 2 to 3 s each on one shared H100.", "rev-vdW-DF2 relaxation of a slab in our DFT code, 8 runs (182 to 186 atoms): 214 to 952 s each on 16 vCPUs (AMD EPYC, Intel Xeon).", "rev-vdW-DF2 single point on a slab in our DFT code, with a search for lower electronic states, 3 runs (182 to 186 atoms): 168 to 2,393 s each on 16 vCPUs (AMD EPYC, Intel Xeon).", "a search for a fragment's poses with the learned potential PET-MAD (132 atoms): 204 s on 16 vCPUs (AMD EPYC).", "a search for a fragment's poses among spectators with the learned potential PET-MAD (186 atoms): 1,284 s on 16 vCPUs (AMD EPYC).", "r²SCAN+rVV10 single point on a slab in our DFT code, with a search for lower electronic states, 2 runs (182 to 186 atoms): 322 to 472 s each on 16 vCPUs (AMD EPYC).", "optB88-vdW single point on a slab in our DFT code, with a search for lower electronic states, 2 runs (182 to 186 atoms): 70 to 71 s each on 16 vCPUs (AMD EPYC).", "RPBE single point on a slab in our DFT code, with a search for lower electronic states, 2 runs (182 to 186 atoms): 44 s each on 16 vCPUs (AMD EPYC).", "rev-vdW-DF2 force constants of an adsorbate by finite differences in our DFT code (186 atoms): 663 s on 16 vCPUs (AMD EPYC)."]}